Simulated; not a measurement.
{"formula": "Mn2TiAl", "space_group": "P4/mmm", "property": "relaxed structure and formation energy", "method": {"name": "r²SCAN", "program": "dft", "known_error": "On magnetic metals in our tests, it missed measured formation enthalpies by 0.08 eV per atom and volumes by 2% on average. Its competing phases and elements may have used any of our builds. Put on one zero, their energies agreed within 0.13 meV per atom in nine of ten, but about one magnetic run in fifty ended in another state."}, "notes": ["A learned potential took the relaxation's first steps, and DFT finished it. No distortion of lower symmetry was looked for, except any that an order of spins or orbitals brings, so the crystal may be unstable against one.", "In our tests the cohesive energies of 22 transition metals missed by 0.4 eV per atom on average, and a compound carries its elements' errors in proportion.", "The states at the Fermi level are averaged over about 0.1 eV.", "r²SCAN can give a metal moments that are too large, or that the real one lacks, and can choose the wrong order.", "r²SCAN's large moments on Mn made several metals' volumes over 5% too large in our tests."], "caution": "Some of these results are doubtful; see the notes after them.", "structure": {"cell": {"a": 3.192, "c": 5.785}, "sites": [["Mn", "2g", 0, 0, 0.2486], ["Ti", "1c", 0.5, 0.5, 0], ["Al", "1d", 0.5, 0.5, 0.5]], "relaxed_in": "r²SCAN", "before_relaxation": {"source": "a calculated one from the Open Quantum Materials Database", "space_group": "P4/mmm", "cell": {"a": 3.01, "c": 5.782}, "sites": [["Mn", "2g", 0, 0, 0.2466], ["Ti", "1c", 0.5, 0.5, 0], ["Al", "1d", 0.5, 0.5, 0.5]]}}, "values": {"formation_energy_eV_per_atom": -0.282, "energy_above_hull_meV_per_atom": 17, "cohesive_energy_eV_per_atom": 3.97, "band_gap_eV": 0.0, "states_at_fermi_level_per_eV_per_atom": 0.39, "unenhanced_sommerfeld_coefficient_mJ_per_K2_per_mol_of_atoms": 0.92, "density_g_per_cm3": 5.2, "volume_Å3_per_atom": 14.74, "magnetic_order": "antiferromagnetic", "kind_of_order_is_decided_in_this_method": true, "net_moment_μB_per_formula_unit": 0.0, "dimensions_of_bonding": 3, "is_polar": false, "nearest_neighbours_Å": {"Mn–Al": 2.68, "Mn–Ti": 2.68}, "neighbours": {"Mn": "4 Ti at 2.68 Å, 4 Al at 2.68 Å and 2 Mn at 2.88 and 2.91 Å", "Ti": "8 Mn at 2.68 Å, 2 Al at 2.89 Å and 4 Ti at 3.19 Å", "Al": "8 Mn at 2.68 Å and 2 Ti at 2.89 Å"}, "shortest_distances_of_other_pairs_Å": {"Al–Al": 3.19}, "lowest_mixture_of_other_formulas": [{"formula": "Ti3Mn8Al5", "space_group": "I4/mmm", "share_of_atoms": 0.706, "formation_energy_eV_per_atom": -0.321, "structure_is_from": "our own calculations"}, {"formula": "TiMn2", "space_group": "P6_3/mmc", "share_of_atoms": 0.176, "formation_energy_eV_per_atom": -0.134, "structure_is_from": "the Materials Project"}, {"formula": "Ti2MnAl", "space_group": "F-43m", "share_of_atoms": 0.118, "formation_energy_eV_per_atom": -0.368, "structure_is_from": "the Materials Project"}], "energy_above_that_mixture_meV_per_atom": 12}, "notes_on_the_results": {"notes": ["The hull is built from a list of measured and predicted phases of these elements, in the same method. Most of those were relaxed by a learned potential and then loosely by DFT, which in a few left the potential's cell as it was. Where a further search of such a phase's structure and magnetic order ended lower and lowers the hull, that result counts.", "The formation energy is relative to antiferromagnetic δ-Mn (lower in r²SCAN than its usual form), ω-Ti (lower in r²SCAN than its usual form) and fcc Al.", "The crystal lies 17 meV per atom above another structure of this formula, one from the Materials Project in space group Fm-3m. That structure has a formation energy of −0.299 eV per atom and 14.2 Å³ per atom, and is listed with 4 atoms in its primitive cell. On its own mesh of k-points, that structure's gap is zero in r²SCAN.", "Against the structure on which the magnetic orders were first compared, the lowest one's relaxation strains the crystal by up to 3.1%."]}, "run_times": {"relaxation_and_ground_state": ["The learned potential PET-OMat, first guess at the structure, which DFT may not use (4 atoms): 6 s on 4 vCPUs (AMD EPYC).", "r²SCAN single point (4 atoms, 192 k-points, spin-polarised): 11 s on 4 vCPUs (Intel Xeon).", "r²SCAN relaxation (4 atoms, 720 k-points, spin-polarised, 7 steps): 15 s on 4 vCPUs (AMD EPYC).", "r²SCAN relaxation, 4 runs (spin-polarised): from 11 s (4 atoms, 3,584 k-points, 6 steps) to 23 s (8 atoms, 360 k-points, 8 steps) on 16 vCPUs, summing to 58 s.", "r²SCAN single point, 13 runs (spin-polarised, light settings): from 5 s (4 atoms, 512 k-points) to 41 s (8 atoms, 256 k-points) on 4 vCPUs, summing to 3.2 min.", "r²SCAN single point (8 atoms, 1,800 k-points, spin-polarised): 14 s on 16 vCPUs (Intel Xeon).", "r²SCAN single point with band energies (8 atoms, 1,800 k-points, bands at 198 k-points, spin-polarised): 25 s on 16 vCPUs (Intel Xeon).", "Together these used 41 vCPU-minutes."]}}